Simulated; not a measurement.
{"formula": "Sr3CaO4", "space_group": "Pm-3m", "property": "phonon spectrum", "method": {"name": "harmonic phonons by finite displacements in r²SCAN", "program": "The DFT code for the forces and phonopy 4.13 for the interpolation, with our own scripts for the force constants and sums", "known_error": "In our tests of r²SCAN on insulators without moments, the highest optical frequency at Γ, without any longitudinal shift, was typically 1.3% from the measured one (91 crystals) and the entropy at 298 K 1.2% (62), with nine in ten within about 6 and 4%, but one soft polar mode was 30% too low."}, "notes": ["The force constants are from frozen waves at 10 distinct wavevectors, on a superlattice that is at least 20 Å across.", "The LO–TO splitting is from Born charges and ε∞ found by perturbation theory with r²SCAN.", "The optical frequencies at Γ are without the shift of the longitudinal modes.", "The sums over the modes are given whether or not the crystal survives to each temperature, and leave out anharmonicity and thermal expansion.", "An instability between the calculated wavevectors could be missed, as could a weak one to a uniform strain.", "The Debye temperature is that of a Debye spectrum with the same mean frequency, and can lie far from the usual one, which rests on the sound waves.", "The dispersion's lines are in the reciprocal axes of the conventional cell, and run from Γ up to the wave that doubles the primitive cell. A point with * is interpolated, which is least sure for the lowest branches, and can make a real mode imaginary. At ζ = 0 the longitudinal modes have their shift for that direction.", "The remaining notes are on the crystal's structure and ground state.", "The gap in r²SCAN is typically 20 to 30% too narrow, by our tests."], "caution": "The crystal's structure or ground state is in some doubt; see the notes after the results.", "values": {"has_imaginary_modes": false, "highest_frequency_cm-1": 494, "optical_frequencies_at_gamma_cm-1": [87, 87, 87, 127, 127, 127, 150, 150, 150, 227, 227, 227, 263, 263, 263, 290, 290, 290, 348, 348, 348], "highest_longitudinal_frequency_at_gamma_cm-1": 494, "frequencies_at_zone_boundary_cm-1": {"X": [93, 93, 97, 97, 110, 110, 152, 156, 165, 176, 176, 185, 223, 223, 270, 270, 281, 315, 315, 320, 320, 360, 414, 459], "M": [109, 109, 116, 116, 118, 142, 142, 143, 148, 189, 203, 224, 224, 229, 289, 308, 308, 309, 309, 314, 357, 440, 444, 444], "R": [117, 117, 117, 118, 118, 119, 119, 119, 150, 150, 241, 269, 269, 269, 309, 309, 309, 318, 318, 318, 379, 460, 460, 460]}, "dispersion_cm-1": {"(ζ, 0, 0)": {"ζ = 0": [0, 0, 0, 87, 87, 127, 127, 127, 142, 150, 150, 161, 227, 227, 237, 263, 263, 290, 290, 290, 337, 348, 348, 494], "ζ = 1/8*": [29, 29, 52, 89, 89, 128, 128, 132, 148, 152, 152, 172, 227, 227, 241, 264, 264, 292, 292, 303, 346, 346, 347, 491], "ζ = 1/4": [56, 56, 95, 95, 98, 125, 125, 143, 158, 160, 160, 186, 226, 226, 255, 267, 267, 297, 297, 329, 339, 339, 371, 482], "ζ = 3/8*": [78, 78, 99, 99, 117, 117, 134, 153, 166, 171, 171, 188, 224, 224, 270, 270, 273, 306, 306, 330, 330, 352, 399, 469], "ζ = 1/2": [93, 93, 97, 97, 110, 110, 152, 156, 165, 176, 176, 185, 223, 223, 270, 270, 281, 315, 315, 320, 320, 360, 414, 459]}, "(ζ, ζ, 0)": {"ζ = 0": [0, 0, 0, 87, 87, 127, 127, 127, 142, 150, 150, 161, 227, 227, 237, 263, 263, 290, 290, 290, 337, 348, 348, 494], "ζ = 1/8*": [41, 43, 71, 92, 95, 129, 130, 134, 149, 153, 156, 177, 227, 227, 247, 266, 270, 293, 298, 308, 343, 344, 359, 489], "ζ = 1/4": [76, 79, 102, 111, 126, 134, 135, 142, 144, 159, 189, 189, 226, 226, 274, 282, 288, 299, 308, 327, 332, 374, 393, 481], "ζ = 3/8*": [100, 105, 114, 118, 123, 127, 140, 146, 158, 176, 196, 215, 225, 227, 283, 303, 305, 305, 312, 317, 345, 412, 429, 466], "ζ = 1/2": [109, 109, 116, 116, 118, 142, 142, 143, 148, 189, 203, 224, 224, 229, 289, 308, 308, 309, 309, 314, 357, 440, 444, 444]}, "(ζ, ζ, ζ)": {"ζ = 0": [0, 0, 0, 87, 87, 127, 127, 127, 142, 150, 150, 161, 227, 227, 237, 263, 263, 290, 290, 290, 337, 348, 348, 494], "ζ = 1/8*": [51, 51, 86, 97, 97, 126, 137, 137, 152, 152, 159, 182, 227, 227, 254, 271, 271, 295, 308, 308, 336, 359, 359, 488], "ζ = 1/4": [88, 88, 111, 111, 124, 143, 143, 145, 153, 153, 183, 207, 237, 237, 288, 288, 300, 305, 319, 319, 342, 405, 405, 480], "ζ = 3/8*": [110, 110, 117, 117, 119, 129, 129, 131, 152, 152, 226, 246, 258, 258, 303, 303, 310, 314, 319, 319, 369, 446, 446, 467], "ζ = 1/2": [117, 117, 117, 118, 118, 119, 119, 119, 150, 150, 241, 269, 269, 269, 309, 309, 309, 318, 318, 318, 379, 460, 460, 460]}}, "density_of_states": {"bin_width_cm-1": 25, "percent_of_modes": [0, 0, 1, 5, 16, 12, 8, 4, 4, 7, 3, 7, 15, 4, 2, 2, 2, 2, 3, 1]}, "mean_frequency_cm-1": 231, "mean_frequency_by_element_cm-1": {"Sr": 154, "Ca": 180, "O": 302}, "debye_temperature_of_the_mean_frequency_K": 443, "widest_gap_cm-1": 0, "zero_point_energy_meV_per_atom": 43.0, "vibrational_free_energy_meV_per_atom": {"50 K": 43, "100 K": 40, "200 K": 27, "298 K": 4, "600 K": -108, "1000 K": -314}, "vibrational_entropy_J_per_K_mol_atoms": {"50 K": 1.7, "100 K": 7.3, "200 K": 18.4, "298 K": 26.7, "600 K": 43.1, "1000 K": 55.6}, "isochoric_heat_capacity_J_per_K_mol_atoms": {"50 K": 4.5, "100 K": 12.0, "200 K": 19.5, "298 K": 22.2, "600 K": 24.2, "1000 K": 24.7}, "isochoric_specific_heat_at_298_K_J_per_g_K": 0.483, "mean_on_site_force_constant_N_per_m": {"Sr": 140, "Ca": 91, "O": 95}, "rms_displacement_along_one_axis_at_298_K_Å": {"Sr": 0.073, "Ca": 0.099, "O": 0.1}, "rms_displacement_along_one_axis_at_0_K_Å": {"Sr": 0.038, "Ca": 0.053, "O": 0.064}}, "structure": {"cell": {"a": 5.082}, "sites": [["Sr", "3c", 0, 0.5, 0.5], ["Ca", "1a", 0, 0, 0], ["O", "1b", 0.5, 0.5, 0.5], ["O", "3d", 0.5, 0, 0]], "relaxed_in": "r²SCAN", "starting_structure": "a calculated one from the Materials Project"}, "ground_state": {"method": "r²SCAN", "program": "dft", "energy_above_hull_meV_per_atom": 37, "magnetic_order": "none"}, "notes_on_the_results": {"notes": ["The zone's boundary is listed only where a wave doubles the cell. The softest mode there has 91% of its kinetic energy on Sr, and moves the atoms mostly across the wavevector. Sr moves furthest.", "The spectrum has no gap wider than 6 cm⁻¹.", "The remaining notes are on the crystal's structure and ground state.", "Another structure of this formula, one from Alexandria in space group Cmmm, lies 11 meV per atom below the crystal."]}, "run_times": {"this_property": ["r²SCAN single point, 11 runs: from 6 s (8 atoms, 128 k-points) to 43 s (16 atoms, 64 k-points) on 4 vCPUs, summing to 3.4 min.", "r²SCAN single point, 20 runs (32 atoms, 32 k-points): 9 to 21 s each on 16 vCPUs (AMD EPYC), summing to 5.2 min.", "r²SCAN DFPT permittivity and Born charges with their ground state (8 atoms, 5×5×5 k-mesh, further k-points of its own for the field's response): 9 s on 4 vCPUs (Intel Xeon 6975P-C).", "phonopy, phonon spectrum and thermal properties from given force constants (8 atoms): 2 s on 4 vCPUs (Intel Xeon).", "phonopy, phonon density of states from given force constants (8 atoms): 5 s on 4 vCPUs (AMD EPYC).", "phonopy, phonon dispersion from given force constants (8 atoms): 3 s on 4 vCPUs (Intel Xeon).", "Together these used 97 vCPU-minutes."]}}